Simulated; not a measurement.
{"formula": "La2CoNi2", "space_group": "Immm", "property": "magnetic moments under pressure", "method": {"name": "r²SCAN, from cells of slightly less and more volume with the shape and atoms relaxed, at 0 K", "program": "dft", "known_error": "In our tests of r²SCAN on three strongly magnetic metals, the net moment's fall with pressure was within 12% of the measured one in two of them, but three times too small in YFe₂, and in 29 crystals whose d ln m/d ln V was 1 or more, another meta-GGA found no magnetic order in half, and typically differed by a factor of two in the rest."}, "notes": ["The remaining notes are on the crystal's structure and ground state.", "r²SCAN puts the magnetic metals Cr, Fe and Co too low in energy beside many of their compounds, so one that has been made can seem unstable, most of all where that element is among its competing phases.", "r²SCAN can give a metal moments that are too large, or that the real one lacks, and can choose the wrong order."], "structure": {"cell": {"a": 4.232, "b": 5.126, "c": 9.097}, "sites": [["La", "4i", 0, 0, 0.3151], ["Co", "2b", 0, 0.5, 0.5], ["Ni", "4g", 0, 0.2366, 0]], "relaxed_in": "r²SCAN", "starting_structure": "a calculated one from the Alexandria database"}, "values": {"log_moment_slope_with_log_volume": 1.26, "hydrostatic_bulk_modulus_GPa": 66.3}, "ground_state": {"method": "r²SCAN", "program": "dft", "energy_above_hull_meV_per_atom": 60, "magnetic_order": "antiferromagnetic"}, "notes_on_the_results": {"notes": ["With 2% less and more volume (steps of 0.02 in ln V), and the shape and atoms relaxed, in the same magnetic order, the pressure changes by +1.37 and −1.28 GPa, which is a bulk modulus of 66.3 GPa. Each 1% of volume changes a by 0.03%, b by 0.50% and c by 0.46%.", "The integral of the spin density's size, which is 0.73 μB per atom, changes by −2.78% when squeezed and by +2.28% when stretched, so d ln m/d ln V is 1.26."]}, "run_times": {"this_property": ["r²SCAN relaxation in a fixed cell, 8 runs (10 atoms, 448 k-points, spin-polarised): from 18 s (1 step) to 53 s (4 steps) on 16 vCPUs, summing to 4.1 min."]}}